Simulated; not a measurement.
{"series": "Loss of Cl from GeClₙF₄₋ₙ as a radical, in the gas", "what_changes": "the number of Cl ligands, n", "about": "These values are gathered from the members' own records, and the series may have further members that aren't given here. A pair of members is compared in the methods that have both. The methods disagree on it if two put it in opposite orders, each by more than any stated margin, and it's otherwise too close to tell if one is within that margin. Signs are counted likewise. A percentage is null where the mean size is within the margin. Agreement between methods doesn't show that they're right.", "quantities": [{"quantity": "the reaction's enthalpy at 298 K, in kJ/mol", "methods_and_checks": ["Single points, in Gaussian bases, on PBE0-D3(BJ) structures, with shared vibrational and spin–orbit terms. CCSD(T) is in a triple-zeta basis, with MP2's correction to quadruple zeta. A member may never have been made. The check that follows covers only the members that are marked as within it. On 36 measured main-group bond enthalpies (nearly all to H, halogens or alkyls, and none of them to Ga or In), ωB97M-V is off by a mean of 10 kJ/mol (3.1%), and passes the marks that were set beforehand."], "members": [{"member": "GeF3Cl", "note": "It's within the check.", "ωB97M-V": 386.8, "PBE0-D3(BJ)": 384.6, "r²SCAN-D4": 384.0, "ωB97M(2)": 392.3, "CCSD(T)": 395.8}, {"member": "GeF2Cl2", "note": "It's within the check.", "ωB97M-V": 380.9, "PBE0-D3(BJ)": 377.9, "r²SCAN-D4": 376.6, "ωB97M(2)": 387.3, "CCSD(T)": 388.4}, {"member": "GeFCl3", "note": "It's within the check.", "ωB97M-V": 374.6, "PBE0-D3(BJ)": 370.6, "r²SCAN-D4": 368.5, "ωB97M(2)": 381.6, "CCSD(T)": 380.3}, {"member": "GeCl4", "note": "It's within the check.", "ωB97M-V": 367.5, "PBE0-D3(BJ)": 362.4, "r²SCAN-D4": 359.3, "ωB97M(2)": 374.8, "CCSD(T)": 371.3}], "agreement": {"margin": 4.0, "all methods": {"on_each_member's_sign": {"agree": 4, "disagree": 0}, "on_each_pair's_order": {"agree": 6, "disagree": 0}}, "PBE0-D3(BJ) against ωB97M-V": {"on_each_member's_sign": {"agree": 4, "disagree": 0}, "on_each_pair's_order": {"agree": 6, "disagree": 0}, "mean_difference": -3.58, "mean_absolute_difference_as_percent_of_the_mean_size": 0.9, "mean_absolute_difference_in_changes_between_members_as_percent_of_their_mean_size": 15.1}, "r²SCAN-D4 against ωB97M-V": {"on_each_member's_sign": {"agree": 4, "disagree": 0}, "on_each_pair's_order": {"agree": 6, "disagree": 0}, "mean_difference": -5.35, "mean_absolute_difference_as_percent_of_the_mean_size": 1.4, "mean_absolute_difference_in_changes_between_members_as_percent_of_their_mean_size": 28.0}, "ωB97M(2) against ωB97M-V": {"on_each_member's_sign": {"agree": 4, "disagree": 0}, "on_each_pair's_order": {"agree": 6, "disagree": 0}, "mean_difference": 6.55, "mean_absolute_difference_as_percent_of_the_mean_size": 1.7, "mean_absolute_difference_in_changes_between_members_as_percent_of_their_mean_size": 9.3}, "CCSD(T) against ωB97M-V": {"on_each_member's_sign": {"agree": 4, "disagree": 0}, "on_each_pair's_order": {"agree": 6, "disagree": 0}, "mean_difference": 6.5, "mean_absolute_difference_as_percent_of_the_mean_size": 1.7, "mean_absolute_difference_in_changes_between_members_as_percent_of_their_mean_size": 27.1}}}, {"quantity": "the length of the bond that breaks, in Å", "methods_and_checks": ["Relaxed in PBE0-D3(BJ), in the DFT code. On 33 measured gas-phase bond lengths, PBE0-D3(BJ) is off by a mean of 0.009 Å (0.5%), and passes the marks that were set beforehand."], "members": [{"member": "GeF3Cl", "PBE0-D3(BJ)": 2.082}, {"member": "GeF2Cl2", "PBE0-D3(BJ)": 2.093}, {"member": "GeFCl3", "PBE0-D3(BJ)": 2.103}, {"member": "GeCl4", "PBE0-D3(BJ)": 2.113}]}]}